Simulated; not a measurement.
{"formula": "Rb3WI2F6", "space_group": "C2/m", "property": "refractive index and optical absorption", "method": {"name": "r²SCAN+U by independent particles, moved to HSE06's gap, without excitons, local fields, phonons or spin–orbit coupling", "program": "dft", "known_error": "We have no test on magnets, and in our tests on 54 other crystals with direct gaps over 1.2 eV, it missed the refractive index measured below the gap by 3% on average."}, "notes": ["In a magnet one shift for all transitions is crude, and those within an ion's own shell, which colour many such crystals, are missing. If p, d or f levels of W and I form a band edge, spin–orbit coupling mixes them, which can brighten a weak or forbidden transition, though not one that parity forbids, and can shrink the spread between polarisations.", "Spin–orbit coupling, which is left out, may change the gap and this spectrum.", "The onsets share the error of HSE06's gap. In our one test on a magnet of a 4d or 5d metal HSE06's gap was about 2 eV wider than the measured one, and in 44 magnetic insulators of 3d metals it missed by 0.7 eV on average.", "The remaining notes are on the crystal's structure and ground state.", "The gap in r²SCAN+U may be too narrow, but a U on Mo or W can also open a gap in a crystal that is really a metal.", "The magnetic orders were compared without spin–orbit coupling, which is strong on W, and can change which is lowest.", "r²SCAN+U can choose the wrong magnetic order, or give one to a crystal that really has none.", "A U can give moments to a compound with one d electron that really has none, as it does the metal SrVO₃, and VO₂, whose ions really pair."], "caution": "The crystal's structure or ground state is in some doubt; see the notes after the results.", "structure": {"cell": {"a": 17.261, "b": 8.078, "c": 5.634, "beta": 90.81}, "sites": [["Rb", "2a", 0, 0, 0], ["Rb", "4f", 0.25, 0.25, 0.5], ["W", "2d", 0, 0.5, 0.5], ["I", "4i", 0.1991, 0, 0.9971], ["F", "4i", 0.3878, 0, 0.4983], ["F", "8j", -0.0017, 0.3273, 0.7268]], "relaxed_in": "r²SCAN+U (U = 3 eV on W)", "starting_structure": "a calculated one from the Alexandria database"}, "values": {"refractive_index_at_long_wavelengths": 1.55, "electronic_permittivity": 2.39, "refractive_index_at_589_nm": 1.58, "refractive_index_at_589_nm_by_polarisation": {"along a": 1.56, "along b": 1.57, "along c": 1.6}, "birefringence_at_long_wavelengths": 0.037, "birefringence_at_589_nm": 0.04, "abbe_number": null, "onset_of_direct_absorption_at_1_per_μm_eV": 4.75, "onset_above_band_gap_eV": 2.57, "onset_of_direct_absorption_at_10_per_μm_eV": 6.07, "direct_absorption_at_589_nm_per_μm": 0, "efficiency_of_an_ideal_solar_cell_0.5_μm_thick_by_direct_absorption_percent": 2.8}, "ground_state": {"method": "r²SCAN+U", "program": "dft", "energy_above_hull_meV_per_atom": 76, "magnetic_order": "ferromagnetic", "kind_of_order_is_decided_in_this_method": false}, "notes_on_the_results": {"notes": ["Every transition is moved up by 0.27 eV, which makes the least direct gap 2.19 eV, as in HSE06. That is also its band gap, to within 0.02 eV.", "The transition across r²SCAN+U's least direct gap, at Γ, is weak: its Kane energy 2|p|²/m is 0.01 eV, as a mean over polarisations. That is summed over the 2 transitions within about 0.03 eV of the lowest. The first transition at that point whose mean Kane energy is 1 eV or more lies 2.57 eV higher.", "Direct absorption that is under 1 per μm, but can still matter in a thick piece, begins at the least direct gap of 2.19 eV.", "Some polarisation reaches 1 per μm at 4.17 eV, and at 4.88 eV all of them do, a spread of 0.71 eV. The first polarisation lies at 11° from a and the last along c, 77° apart. In between, the strongest absorption falls back to 0.27 per μm, at 4.25 eV.", "Up to 9 eV, the mean ε₂, smoothed by 0.1 eV, has a peak of 3.7 at 7.2 eV.", "The mean index rises by 0.0189 from 656 to 486 nm, for an Abbe number of 30.5, which doesn't count, since the crystal absorbs at or near those wavelengths.", "Sunlight (AM1.5G) offers 11.0 mA/cm² above the band gap of 2.18 eV, of which a film 500 nm thick on a mirror, with no reflection at its front, absorbs 1.6. With only the radiative loss of a perfect absorber with that gap, a film's efficiency would be 2.8%.", "The remaining notes are on the crystal's structure and ground state.", "The magnetic order is undecided, since the lowest states are too close to rank with confidence."]}, "run_times": {"this_property": ["HSE06 single point with band energies, 2 runs (12 atoms, 24 k-points, bands at 2 k-points, spin-polarised): 47 to 48 s each on 16 vCPUs (Intel Xeon).", "PBEsol+U single point, 2 runs (12 atoms, 9 k-points, spin-polarised): 6 to 9 s each on 4 vCPUs (Intel Xeon).", "PBEsol+U search for the lowest filling of the orbitals (12 atoms, 9 k-points, spin-polarised, light settings): 86 s on 4 vCPUs (Intel Xeon).", "r²SCAN+U single point with independent-particle optics (12 atoms, 120 k-points, 60-point k-mesh for the optics, 132 bands, k·p interpolation between the k-points, spin-polarised): 59 s on 16 vCPUs (Intel Xeon).", "r²SCAN+U single point with independent-particle optics (12 atoms, 120 k-points, 1 k-point for the optics, 29 empty bands, spin-polarised): 80 s on 16 vCPUs (Intel Xeon).", "Together these used 69 vCPU-minutes."]}}